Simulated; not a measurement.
{"step": "CH3NH* → CH3N* + H*", "face": "Cu(111)", "about": "Part of a network of reactions for the thermal atomic layer deposition of Cu on itself. The slab was cut from the crystal at rev-vdW-DF2's lattice (a = 3.608 Å), and is 6.2 Å thick, with its lowest 50% of atoms held. In rev-vdW-DF2's tests of this slab with Cl, CO and an adatom, a finer k-mesh than the energies' moved an energy of adsorption by up to 0.02 eV (1.4%), a wider cell (where the site was the same) by 0.03 eV (2.2%), and more held layers by 0.04 eV (3.0%), where the percentages are of those energies' mean size.", "method": "Plane-wave PAW DFT in our DFT code. rev-vdW-DF2 made the structures and vibrations, from starts that learned potentials proposed, and r²SCAN+rVV10, optB88-vdW and RPBE are single points on those structures. optB88-vdW is close kin to rev-vdW-DF2, so their agreement shows little, and RPBE has no dispersion, so it binds large fragments too weakly. A star marks what is adsorbed. Each fragment is alone in its cell on a clean face, where a film that grows is crowded and rough. Energies are electronic, with no zero-point energy unless they say so. The slab is Cu64, with its lowest 32 atoms held, in a cell of 0.90 nm² by 22.5 Å, with a dipole correction. Its k-mesh is 2×2 shifted for structures and 4×4 shifted for energies, which are extrapolated from a Gaussian smearing of 0.2 eV. Each energy had a search for lower electronic states. rev-vdW-DF2's also tested for a magnet, and the other methods have spin only where it found one. Wavenumbers are with the slab held still, so by the reduced mass the stretch of a bond to one of its atoms is too low, by up to about half where that atom is much the lighter. Reactants and products are each at their lowest found, and apart, from runs that aren't among those timed here. Atoms count as bonded within 1.22 times the sum of their covalent radii plus 0.1 Å, and hollows of different stacking aren't told apart.", "search": "The learned potential PET-MAD began 18 scans and 40 guesses with the bonds half made, and refined the lowest, which it also tried at 24 other places. Another learned potential climbed from 32 copies of the lowest tops. DFT tried 2 of the lowest paths, and a lower one may exist. Moves between sites and conformers are taken to be faster than the step. One calculator jumped between all these structures, which is the likely cause of any warning on its trajectory's energy.", "known_errors": ["Against 15 barriers of small molecules on Ru, Rh, Ir and NiAl, derived from measurements (three are those of functionals that match molecular beams, one of them RPBE), the mean absolute error was 0.41 eV (46% of the mean size) in rev-vdW-DF2, 0.50 (55%) in r²SCAN+rVV10, 0.35 (39%) in optB88-vdW and 0.16 (18%) in RPBE. On average rev-vdW-DF2 put the 7 from the gas 0.56 eV (77%) too low, the 5 splittings on the surface 0.29 eV (31%) too low and the 3 recombinations 0.28 eV (22%) too high. In rev-vdW-DF2, 29 differences between them of over 0.2 eV (0.87 on average) were 58% off, and 86% had the right sign. So rev-vdW-DF2 missed our pass mark (0.2 eV and 25%, with differences under 50% off and 85% right in sign). RPBE met it. Trends between faces are barely tested. No measured case had a halogen, a precursor or a large ligand, or was on Mo or a silicide.", "A random 162 steps were searched again on PET-MAD alone, about three times as hard and from another seed. In rev-vdW-DF2 its top was over 0.1 eV lower (about 14% of a typical barrier) in 24, and that much higher in 11. Only 10 of the lower ones were converged saddles that lead to the products, and those were at most 0.5 eV lower.", "As a test of the program alone, VASP made r²SCAN+rVV10 single points on the same structures for 1099 steps of smaller fragments without spin. Its barriers differed from our DFT code's by a mean 0.004 eV (0.6% of their mean size), and by at most 0.03."], "outcome": "The top is a saddle that was converged on DFT's forces, with a negative curvature along its mode. DFT relaxations from its two sides gave the structures before and after it. Those could stop at 0.05 eV/Å, so either may be a shelf and no true minimum.", "top_above_the_reactants_eV": {"rev-vdW-DF2": 1.3, "r²SCAN+rVV10": 1.29, "optB88-vdW": 1.37, "RPBE": 1.39, "range": "0.10 eV, 7% of their mean size (0.08 eV without RPBE)"}, "reaction_energy_eV": {"rev-vdW-DF2": 0.31, "r²SCAN+rVV10": 0.22, "optB88-vdW": 0.35, "RPBE": 0.38, "range": "0.16 eV, 51% of their mean size (0.13 eV without RPBE)", "signs": "agree"}, "rates": {"about": "By transition-state theory, at kT/h over the highest in free energy of the top and the two sides, with no tunnelling, diffusion or count of equivalent paths. Where two fragments meet, a constant is per site, and is to be multiplied by both coverages. The adsorbate's atoms vibrate harmonically on a rigid slab, with imaginary modes and those under 50 cm⁻¹ raised to that, which understates the entropy of what is loosely bound.", "°C": [200, 300, 400], "forward": {"rev-vdW-DF2_zero_point_change_to_the_top_eV": -0.23, "rev-vdW-DF2_prefactor_over_the_top_at_300_°C_per_s": "1.0e+13", "log10_rate_constant_per_s": {"rev-vdW-DF2": [1.5, 3.6, 5.1], "r²SCAN+rVV10": [1.6, 3.6, 5.1], "optB88-vdW": [0.7, 2.9, 4.5], "RPBE": [0.5, 2.7, 4.3], "range": [1.1, 0.9, 0.8], "range_without_RPBE": [0.9, 0.7, 0.6]}}, "backward": {"rev-vdW-DF2_zero_point_change_to_the_top_eV": -0.08, "rev-vdW-DF2_prefactor_over_the_top_at_300_°C_per_s": "1.9e+13", "log10_rate_constant_per_s": {"rev-vdW-DF2": [3.6, 5.3, 6.6], "r²SCAN+rVV10": [2.6, 4.6, 5.9], "optB88-vdW": [3.2, 5.0, 6.3], "RPBE": [3.2, 5.1, 6.4], "range": [1.0, 0.7, 0.7], "range_without_RPBE": [1.0, 0.7, 0.7]}}}, "in_rev-vdW-DF2": {"apart": {"CH3NH*": "N to 2 Cu", "CH3N*": "N to 3 Cu", "H*": "H to 3 Cu"}, "along_the_path": {"before": {"eV_against_the_top_on_the_structures_mesh": -1.31, "parting_N5–H6_Å": 1.03, "bonded": "N to 2 Cu"}, "top": {"eV_against_the_top_on_the_structures_mesh": 0.0, "parting_N5–H6_Å": 1.62, "bonded": "N to 3 Cu; H to 3 Cu"}, "after": {"eV_against_the_top_on_the_structures_mesh": -0.85, "parting_N5–H6_Å": 2.84, "bonded": "N to 3 Cu; H to 3 Cu"}}, "at_the_top": {"bonds_to_the_slab_Å": {"N5–Cu(s)": [1.93, 1.99, 2.01], "H6–Cu(s)": [1.71, 1.75, 1.83]}, "own_bonds_Å": {"C1–H2": 1.1, "C1–H3": 1.1, "C1–H4": 1.1, "C1–N5": 1.46}, "bader_charge_e": -0.65, "bader_charges_e": {"C1": 0.34, "H2": 0.01, "H3": 0.02, "H4": 0.01, "N5": -1.0, "H6": -0.03}, "work_function_eV": {"clean": 5.02, "with_it": 4.61}, "d_band_centre_of_the_bonded_atoms_when_clean_eV": -2.44, "largest_move_of_a_slab_atom_Å": 0.16, "wavenumbers_cm-1": "723i 101 122 147 283 306 396 526 982 1025 1067 1073 1383 1420 1429 2907 2963 2972", "structure_Å": "C1 0.00 0.00 2.75; H2 -0.89 -0.49 3.18; H3 0.04 1.03 3.12; H4 0.89 -0.54 3.11; N5 -0.05 -0.01 1.29; H6 -1.39 -0.85 0.92; Cu(s) -0.05 -1.61 0.09; Cu(s) -1.44 0.78 0.10; Cu(s) 1.24 0.73 0.07; Cu(s) -2.66 -1.54 0.01"}}, "run_times": ["a search for a fragment's poses with the learned potential PET-MAD (70 atoms): 217 s on 16 vCPUs (Intel Xeon).", "a search for a step's saddles with the learned potential PET-MAD (70 atoms): 463 s on 16 vCPUs (AMD EPYC).", "rev-vdW-DF2 search for a saddle and its ends in our DFT code, with the learned potential PET-MAD choosing the steps (70 atoms): 490 s on 16 vCPUs (AMD EPYC).", "rev-vdW-DF2 relaxation of a slab in our DFT code (64 atoms): 33 s on 16 vCPUs (AMD EPYC).", "rev-vdW-DF2 single point on a slab in our DFT code, with a search for lower electronic states, 3 runs (64 to 70 atoms): 61 to 730 s each on 16 vCPUs (AMD EPYC, Intel Xeon).", "r²SCAN+rVV10 single point on a slab in our DFT code, with a search for lower electronic states, 2 runs (64 to 70 atoms): 156 to 177 s each on 16 vCPUs (AMD EPYC).", "optB88-vdW single point on a slab in our DFT code, with a search for lower electronic states, 2 runs (64 to 70 atoms): 51 to 74 s each on 16 vCPUs (AMD EPYC).", "RPBE single point on a slab in our DFT code, with a search for lower electronic states, 2 runs (64 to 70 atoms): 42 to 86 s each on 16 vCPUs (AMD EPYC, Intel Xeon).", "searches for saddles and their ends with a learned potential, and not DFT (70 atoms): 17 s on one shared H100.", "rev-vdW-DF2 force constants of an adsorbate by finite differences in our DFT code (70 atoms): 1,838 s on 16 vCPUs (Intel Xeon)."]}